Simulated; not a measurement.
{"formula": "BaAg2SiSe3S", "space_group": "Cm", "property": "lattice thermal conductivity", "of": {"temperature_K": 300}, "method": {"name": "harmonic phonons by finite displacements in r²SCAN+rVV10", "program": "Our DFT code for the forces and phonopy 4.13 for the interpolation, with our own scripts for the force constants and sums", "known_error": "In our tests of r²SCAN, 11 of 136 crystals with a measured structure had an imaginary mode, and in 7 crystals whose lowest mode was at 20i to 73i cm⁻¹, VASP's lay within 9 cm⁻¹ of it."}, "notes": ["The remaining notes are on the crystal's structure and ground state.", "r²SCAN+rVV10 puts Cu's and Ag's filled d levels too high, so such a compound's gap is typically 0.6 to 1.1 eV too narrow, and can close."], "values": {"conductivity_W_per_m_K": null}, "structure": {"cell": {"a": 8.171, "b": 9.932, "c": 6.347, "beta": 129.27}, "sites": [["Ag", "4b", 0, 0.2435, 0], ["Ba", "2a", 0.4861, 0, 0.4889], ["Si", "2a", -0.0059, 0, 0.513], ["Se", "2a", 0.6525, 0, 0.1233], ["Se", "4b", 0.1473, 0.1893, 0.5059], ["S", "2a", 0.0221, 0, 0.8692]], "relaxed_in": "r²SCAN+rVV10", "starting_structure": "a calculated one from the Open Quantum Materials Database"}, "ground_state": {"method": "r²SCAN+rVV10", "program": "our DFT code", "energy_above_hull_meV_per_atom": 11, "magnetic_order": "none"}, "notes_on_the_results": {"notes": ["No conductivity was calculated, since the Boltzmann equation needs every phonon to be real.", "There are imaginary modes at 1 of the 6 wavevectors that were calculated. The lowest calculated mode is 13i cm⁻¹ at Γ. It has 99% of its kinetic energy on Ag, and moves the atoms mostly along a. Ag moves furthest. So the crystal would probably distort at 0 K, unless zero-point motion prevents it. Heat can make such a structure stable, which harmonic phonons can't show."]}, "run_times": {"this_property": ["Our DFT code, r²SCAN+rVV10 single point, 121 runs: from 12 s (8 atoms, 360 k-points) to 48 s (16 atoms, 180 k-points) on 16 vCPUs, summing to 65 min.", "Our DFT code, r²SCAN DFPT permittivity and Born charges with their ground state (8 atoms, 5×5×5 k-mesh, further k-points of its own for the field's response): 36 s on 16 vCPUs (AMD EPYC).", "phonopy, phonon spectrum and thermal properties from given force constants (8 atoms): 2 s on 4 vCPUs (Intel Xeon).", "phonopy, phonon density of states from given force constants (8 atoms): 2 s on 4 vCPUs (Intel Xeon).", "Together these used 17 vCPU-hours."]}}